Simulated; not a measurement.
{"material": "amorphous SiO₂/largely crystalline HfO₂ with an oxide layer of 75% Sr and 25% Ho", "family": "dipole layers between amorphous silica and largely crystalline hafnia", "design": {"dopant": "Sr", "codopant": "Ho", "share": 25}, "added_cations_1e14_per_cm2": {"Ho": 1.81, "Sr": 5.44}, "method": "Learned potentials made this structure. NEP89 quenched the two films, and PET-MAD relaxed them, and then, with every mass set to 25 u, melted the middle of the stack at 5000 K, held it at 3200 K for 4.5 ps, cooled it to 1400 K in 9 ps and then to 100 K, and relaxed it. r²SCAN in our DFT code at 500 eV (PAW, Γ point, dipole correction) then relaxed it for up to 12 steps, towards 0.12 eV/Å. Atoms tagged 0 stayed where the potentials put them, and those tagged 2 moved as one body. The undoped stacks' and crystalline oxides' values were calculated beforehand in our DFT code, with the same PAW files. A threshold shift is the vacuum step of a blank, which is the same stack with a layer of HfO₂, less this stack's. The learned potential is poor for open 4f shells, so it melted Y in place of Ho, and only the DFT relaxation tells the two apart. There Ho is trivalent, with its 4f electrons held in the core, so their levels are left out of the gap.", "check_against_measurements": "This method missed its check: for six elements, differences between mean shifts were 0.32 V off, where 0.25 was allowed and predicting no change gives 0.44. That supports a large change's direction, and not its size. The other quantities are unchecked. No measured shift was compared for Ho. Measured with Sr alone, in other stacks: the most negative of five caps of unknown dose (Kirsch et al., Applied Physics Letters, 2008), whose shifts were 0.25 to 0.6 V in size (Sivasubramani et al., VLSI Symposium 2007).", "limits": "There is no silicon channel, gate metal or fixed charge, and the layer was put at the interface by hand. The potentials have no explicit long-range electrostatics. PET-MAD's energies favour large dipoles more than r²SCAN's do, so it probably exaggerates differences between layers. The slab's free faces can set its gap. The melt's height is fixed by an assumed volume for each oxide, which the added thickness mostly repeats.", "note": "This is one small glass. Its step scatters from glass to glass by 0.6 to 1.2 V, depending on the layer, so only the mean of many is a prediction. A state's shares are as our DFT code divides it among the atoms, and another division would give other shares.", "caution": "Some of these results are doubtful; see the notes after them.", "zero_of_the_shifts": "The blank only adds HfO₂ to HfO₂, which should shift nothing, yet its vacuum step lies 0.26 ± 0.05 V from that of the stack with no layer, for an unknown cause. So the zero of these shifts is unsure by about that much, and those from the blank were mostly more negative than the measured ones.", "threshold_shift_of_all_cells_V": {"mean": -0.954, "standard_error": 0.081, "cells": 128, "mean_from_the_stack_with_no_layer": -0.689}, "r2SCAN": {"vacuum_step_hafnia_less_silica_eV": -1.262, "slab_gap_eV": 3.666, "highest_filled_state_shares": {"O": 0.93, "Si": 0.04, "Hf": 0.0, "Sr": 0.03, "Ho": 0.0}, "lowest_empty_state_shares": {"O": 0.42, "Si": 0.0, "Hf": 0.57, "Sr": 0.0, "Ho": 0.0}, "threshold_shift_V": 0.091, "largest_force_left_eV_per_angstrom": 0.104, "dopants": {"Ho": {"effective_coordination_number": 5.16, "oxygen_bond_angstrom": 2.237, "share_of_its_oxygens_on_Si": 0.18, "share_of_its_oxygens_on_Hf": 0.82}, "Sr": {"effective_coordination_number": 5.09, "oxygen_bond_angstrom": 2.521, "share_of_its_oxygens_on_Si": 0.54, "share_of_its_oxygens_on_Hf": 0.5}}, "Si_O_Si_bridges": 41, "oxygens_on_one_Si": 14, "O_O_bonds": 0}, "structure_from_the_learned_potentials": {"cell_angstrom": [10.5, 10.5, 29.0], "elements": "O O O O O Si Si O O O O O O O Si O O Si O O O Si Si Si Si O O Si O O O Si O Si O O O O O O O Si O O O Si O Si O O Si Si O O Si O Si O O Si Si O O O Si O Si O O Si O Si Hf Hf Hf Hf Hf O O O O Hf O O Hf O Hf Hf Hf O O O O Hf O Hf O O O O O O O O O O O O O O O Hf Hf O Hf O Hf O O O Hf O Hf O O O O Hf O Hf O Hf Hf Hf O O O O O O O O O Hf O O Sr Sr Ho O O Ho Sr Sr Sr O O Sr O O O", "tags": "11101111001111100001111010001011000001101101100001000001001011000110000121212121212221212211122211122221221121121221221211112211111121221221221111111111111111111", "positions_angstrom": [[3.483, 1.483, 17.912], [2.456, 7.5, 10.514], [2.002, 4.828, 10.23], [6.349, 4.383, 5.855], [6.833, 8.94, 9.408], [3.04, 5.986, 10.82], [3.754, 6.652, 13.591], [6.806, 8.171, 14.726], [3.03, 7.819, 6.207], [0.044, 4.913, 8.585], [8.056, 0.551, 10.524], [10.344, 6.885, 15.254], [8.882, 9.809, 20.013], [6.54, 5.402, 11.738], [9.459, 1.047, 13.653], [4.617, 9.996, 6.376], [5.6, 1.878, 5.861], [1.66, 4.864, 8.642], [2.139, 3.711, 7.609], [3.005, 5.67, 12.416], [7.48, 8.973, 12.051], [9.563, 5.516, 14.858], [2.51, 8.856, 9.572], [7.954, 4.515, 6.119], [6.008, 5.184, 10.284], [3.749, 8.804, 8.556], [10.024, 2.492, 7.541], [2.183, 3.877, 5.988], [6.166, 3.502, 10.005], [4.959, 3.397, 7.934], [9.61, 4.884, 13.403], [9.437, 1.409, 10.567], [3.728, 3.622, 5.559], [8.817, 10.15, 6.255], [9.662, 0.844, 5.524], [1.021, 2.878, 5.393], [1.15, 9.013, 8.554], [4.411, 5.601, 10.133], [6.611, 6.259, 9.202], [2.187, 6.271, 8.046], [0.034, 0.465, 9.838], [3.792, 0.719, 11.316], [5.723, 0.973, 8.334], [9.317, 8.718, 10.12], [2.701, 10.084, 10.673], [6.803, 7.678, 8.406], [1.872, 5.429, 5.58], [10.202, 9.527, 9.038], [5.679, 7.827, 7.237], [3.037, 1.389, 12.677], [5.149, 3.364, 6.307], [10.038, 2.383, 5.913], [9.385, 9.998, 7.756], [8.171, 4.303, 7.735], [5.798, 0.552, 6.752], [5.08, 10.478, 11.856], [9.48, 3.697, 8.483], [8.848, 3.365, 5.373], [10.362, 2.044, 14.638], [4.233, 8.568, 7.042], [7.864, 9.408, 10.577], [9.309, 2.916, 9.926], [7.244, 10.468, 6.372], [8.555, 5.945, 5.603], [9.135, 7.288, 6.322], [10.308, 4.377, 15.86], [5.298, 2.387, 9.156], [8.223, 7.359, 7.681], [0.26, 7.228, 6.5], [1.817, 6.752, 6.535], [8.934, 8.699, 5.52], [10.019, 2.775, 16.08], [0.945, 1.306, 23.191], [5.896, 9.16, 13.26], [3.539, 3.057, 22.106], [10.39, 8.593, 19.303], [8.788, 6.556, 22.083], [8.069, 5.773, 15.48], [2.423, 4.805, 21.81], [4.513, 7.848, 12.781], [7.668, 4.807, 21.798], [6.767, 1.284, 15.575], [4.91, 3.061, 23.579], [7.352, 10.051, 23.616], [6.204, 1.305, 23.202], [8.394, 2.698, 16.347], [3.54, 6.558, 22.103], [5.241, 4.681, 19.399], [8.786, 10.056, 22.082], [2.097, 3.054, 23.627], [1.4, 5.032, 17.972], [3.953, 8.301, 17.602], [6.328, 1.339, 17.722], [6.205, 4.806, 23.199], [10.154, 3.056, 23.558], [0.949, 4.804, 23.193], [4.117, 4.603, 17.74], [9.897, 10.018, 13.924], [2.607, 0.066, 15.407], [4.95, 1.313, 21.62], [4.95, 8.307, 21.619], [7.353, 6.556, 23.614], [2.095, 6.557, 23.62], [3.813, 3.106, 19.977], [7.669, 8.306, 21.795], [10.197, 1.31, 21.601], [6.997, 4.664, 18.102], [6.027, 9.776, 19.252], [10.197, 8.31, 21.603], [9.012, 3.138, 19.925], [7.906, 1.377, 13.888], [6.206, 8.304, 23.198], [1.37, 5.24, 19.915], [7.353, 3.058, 23.616], [0.949, 8.307, 23.19], [3.154, 6.413, 20.011], [3.538, 10.06, 22.102], [4.909, 10.06, 23.574], [7.86, 10.203, 16.284], [2.094, 10.057, 23.623], [4.836, 1.292, 19.42], [10.364, 6.572, 19.746], [7.658, 2.811, 18.452], [3.64, 10.095, 19.949], [10.156, 6.558, 23.557], [4.909, 6.558, 23.579], [1.312, 3.194, 19.656], [4.676, 8.25, 19.438], [1.035, 8.342, 17.702], [3.697, 1.55, 14.684], [4.664, 5.772, 14.563], [2.553, 3.287, 17.604], [8.786, 3.057, 22.083], [0.035, 1.688, 19.487], [2.421, 1.309, 21.808], [10.197, 4.805, 21.605], [6.22, 2.846, 19.801], [2.424, 8.31, 21.809], [4.947, 4.811, 21.62], [0.93, 10.416, 19.253], [10.153, 10.062, 23.556], [7.668, 1.306, 21.804], [2.638, 3.019, 15.598], [7.755, 10.033, 18.302], [5.341, 0.11, 14.68], [9.93, 1.625, 12.144], [1.774, 9.385, 13.383], [6.768, 4.411, 13.726], [2.467, 9.99, 17.571], [8.795, 8.28, 17.885], [2.521, 7.378, 14.308], [8.8, 8.513, 15.319], [9.195, 5.791, 17.785], [2.248, 6.678, 16.51], [1.093, 3.705, 12.929], [0.49, 2.318, 17.308], [5.802, 6.651, 19.241], [5.868, 6.478, 16.5], [8.912, 1.158, 18.376], [5.412, 2.651, 15.033], [4.119, 1.855, 10.178]]}, "structure_after_r2SCAN": {"cell_angstrom": [10.5, 10.5, 29.0], "elements": "O O O O O Si Si O O O O O O O Si O O Si O O O Si Si Si Si O O Si O O O Si O Si O O O O O O O Si O O O Si O Si O O Si Si O O Si O Si O O Si Si O O O Si O Si O O Si O Si Hf Hf Hf Hf Hf O O O O Hf O O Hf O Hf Hf Hf O O O O Hf O Hf O O O O O O O O O O O O O O O Hf Hf O Hf O Hf O O O Hf O Hf O O O O Hf O Hf O Hf Hf Hf O O O O O O O O O Hf O O Sr Sr Ho O O Ho Sr Sr Sr O O Sr O O O", "tags": "11101111001111100001111010001011000001101101100001000001001011000110000121212121212221212211122211122221221121121221221211112211111121221221221111111111111111111", "positions_angstrom": [[3.546, 1.431, 17.472], [2.437, 7.478, 10.48], [1.991, 4.795, 10.22], [6.349, 4.383, 5.855], [6.835, 8.941, 9.401], [3.049, 5.968, 10.739], [3.781, 6.656, 13.424], [6.709, 8.18, 14.597], [3.03, 7.819, 6.207], [0.044, 4.913, 8.585], [8.065, 0.546, 10.474], [10.396, 6.937, 14.857], [8.864, 9.788, 19.632], [6.345, 5.478, 11.702], [9.441, 1.045, 13.476], [4.617, 9.996, 6.376], [5.6, 1.878, 5.861], [1.66, 4.864, 8.642], [2.139, 3.711, 7.609], [3.079, 5.601, 12.313], [7.502, 8.976, 12.032], [9.631, 5.565, 14.461], [2.499, 8.84, 9.554], [7.954, 4.515, 6.119], [5.948, 5.196, 10.222], [3.749, 8.804, 8.556], [10.024, 2.492, 7.541], [2.183, 3.877, 5.988], [6.144, 3.502, 10.009], [4.959, 3.397, 7.934], [9.69, 4.9, 13.027], [9.439, 1.412, 10.491], [3.728, 3.622, 5.559], [8.817, 10.15, 6.255], [9.662, 0.844, 5.524], [1.021, 2.878, 5.393], [1.15, 9.013, 8.554], [4.361, 5.587, 9.938], [6.62, 6.255, 9.178], [2.187, 6.271, 8.046], [0.047, 0.484, 9.77], [3.758, 0.728, 11.239], [5.723, 0.973, 8.334], [9.329, 8.719, 10.121], [2.67, 10.075, 10.64], [6.803, 7.678, 8.406], [1.872, 5.429, 5.58], [10.202, 9.527, 9.038], [5.679, 7.827, 7.237], [3.01, 1.41, 12.574], [5.149, 3.364, 6.307], [10.038, 2.383, 5.913], [9.385, 9.998, 7.756], [8.171, 4.303, 7.735], [5.798, 0.552, 6.752], [5.075, 10.5, 11.722], [9.48, 3.697, 8.483], [8.848, 3.365, 5.373], [10.384, 1.985, 14.457], [4.233, 8.568, 7.042], [7.877, 9.41, 10.557], [9.265, 2.924, 9.902], [7.244, 10.468, 6.372], [8.555, 5.945, 5.603], [9.135, 7.288, 6.322], [10.351, 4.405, 15.479], [5.284, 2.384, 9.149], [8.223, 7.359, 7.681], [0.26, 7.228, 6.5], [1.817, 6.752, 6.535], [8.934, 8.699, 5.52], [10.03, 2.829, 15.809], [0.935, 1.293, 22.806], [5.834, 9.146, 13.121], [3.529, 3.043, 21.721], [10.368, 8.559, 18.939], [8.777, 6.543, 21.698], [8.139, 5.847, 15.095], [2.413, 4.792, 21.425], [4.538, 7.804, 12.551], [7.658, 4.794, 21.413], [6.743, 1.287, 15.295], [4.9, 3.047, 23.194], [7.342, 10.038, 23.231], [6.194, 1.292, 22.817], [8.404, 2.789, 16.066], [3.53, 6.545, 21.718], [5.247, 4.672, 19.04], [8.775, 10.043, 21.697], [2.086, 3.041, 23.242], [1.328, 4.999, 17.667], [3.98, 8.274, 17.246], [6.355, 1.323, 17.401], [6.194, 4.793, 22.814], [10.144, 3.043, 23.173], [0.939, 4.791, 22.808], [4.078, 4.652, 17.419], [9.812, 9.996, 13.691], [2.51, 0.028, 15.175], [4.939, 1.299, 21.236], [4.94, 8.293, 21.234], [7.343, 6.543, 23.229], [2.085, 6.544, 23.235], [3.794, 3.072, 19.526], [7.659, 8.292, 21.41], [10.186, 1.296, 21.216], [6.988, 4.675, 17.774], [6.024, 9.745, 18.857], [10.187, 8.297, 21.218], [9.033, 3.16, 19.561], [7.894, 1.462, 13.629], [6.196, 8.291, 22.813], [1.295, 5.245, 19.586], [7.342, 3.044, 23.231], [0.938, 8.294, 22.805], [3.094, 6.424, 19.642], [3.528, 10.046, 21.717], [4.898, 10.046, 23.189], [7.922, 10.238, 15.919], [2.084, 10.044, 23.238], [4.864, 1.25, 19.021], [10.247, 6.544, 19.408], [7.664, 2.828, 18.134], [3.626, 10.081, 19.552], [10.145, 6.544, 23.172], [4.899, 6.545, 23.194], [1.317, 3.18, 19.384], [4.666, 8.235, 19.083], [1.098, 8.221, 17.442], [3.639, 1.543, 14.578], [4.64, 5.805, 14.458], [2.573, 3.272, 17.413], [8.776, 3.044, 21.698], [0.032, 1.673, 19.12], [2.411, 1.296, 21.423], [10.187, 4.792, 21.22], [6.211, 2.83, 19.459], [2.414, 8.297, 21.424], [4.937, 4.798, 21.235], [0.904, 10.397, 18.856], [10.143, 10.049, 23.171], [7.658, 1.293, 21.42], [2.584, 3.048, 15.377], [7.765, 10.028, 17.923], [5.292, 0.107, 14.525], [9.993, 1.629, 12.021], [1.658, 9.354, 13.208], [6.771, 4.355, 13.574], [2.469, 9.916, 17.28], [8.814, 8.273, 17.472], [2.541, 7.413, 14.084], [8.759, 8.462, 15.004], [9.238, 5.77, 17.381], [2.367, 6.574, 16.242], [1.181, 3.654, 12.745], [0.469, 2.388, 17.063], [5.796, 6.64, 18.947], [5.923, 6.54, 16.27], [8.894, 1.164, 18.037], [5.377, 2.659, 14.827], [4.054, 1.872, 10.106]]}, "notes_on_the_results": {"known_limit": "Where our DFT code holds a lanthanide's 4f shell in the core, it uses pslibrary's PAW files with an added f projector. That projector was set by agreement with VASP, so a repeat in VASP isn't wholly independent. "}, "run_times": ["melt and quench of 2 cells with the learned potential PET-MAD, 64 runs (161 atoms): 2,515 to 6,656 s each on 4 vCPUs (AMD EPYC, Intel Xeon).", "r²SCAN relaxation in our DFT code, 128 runs (161 atoms): 128 to 1,848 s each on 16 vCPUs (AMD EPYC, Intel Xeon).", "HSE06 single point in our DFT code, 4 runs (161 atoms): 502 to 836 s each on 16 vCPUs (AMD EPYC, Intel Xeon)."]}